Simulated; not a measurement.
{"formula": "PuPd", "space_group": "Pnma", "property": "a calculation that gave no result", "of": {"calculation": "a slab", "settings": {"faces": 3, "most_electrons": 2100, "hybrid_electrons": 1200, "states": true, "thickness": 12, "hybrid": false}, "face": "(2 1 0)"}, "method": {"name": "a slab, for the crystal as relaxed in r²SCAN", "program": "dft"}, "notes": ["The remaining notes are on the crystal's structure and ground state.", "A real form can lie above another if it is made at high pressure or temperature. DFT can also misrank two forms, as r²SCAN puts rutile above anatase, and hcp Co above bcc.", "A partly filled 5f shell has several states in r²SCAN, and a calculation can end in one that is up to 0.1 eV per atom above the lowest, with another gap and another ranking of the magnetic orders. In our tests, r²SCAN's volumes for metals with moments on plutonium ran from 6% too small to 10% too large.", "The ground state's moments on plutonium are the spins alone, without the orbital moments that spin–orbit coupling brings. The real moments on plutonium, and their order, may be quite different, and in many such metals they vanish.", "DFT can miss strong correlation in the 5f bands of plutonium, so the real states at the Fermi level may be quite different.", "r²SCAN can give a metal moments that are too large, or that the real one lacks, and can choose the wrong order."], "caution": "The crystal's structure or ground state is in some doubt; see the notes after the results.", "structure": {"cell": {"a": 7.253, "b": 4.487, "c": 5.749}, "sites": [["Pu", "4c", 0.1797, 0.25, 0.1447], ["Pd", "4c", 0.044, 0.25, 0.6486]], "relaxed_in": "r²SCAN", "starting_structure": "a measured one from the Crystallography Open Database"}, "ground_state": {"method": "r²SCAN", "program": "dft", "energy_above_hull_meV_per_atom": 12, "magnetic_order": "ferromagnetic", "kind_of_order_is_decided_in_this_method": false}, "notes_on_the_results": {"notes": ["The slab of (2 1 0) gave no values. A run needed more time or memory than it was given.", "The remaining notes are on the crystal's structure and ground state.", "The crystal lies 12 meV per atom above another structure of this formula, one built by analogy with a form of SmPd, in space group Cmcm.", "The magnetic order is undecided, since the lowest states are too close to rank with confidence."]}, "run_times": {"this_calculation": ["The learned potential PET-OMat, first guess at the structure, which DFT may not use (8 atoms): 11 s on 4 vCPUs (AMD EPYC).", "The learned potential PET-OMat, screening and relaxations of candidate slabs, 3 runs (at most 96 atoms): from 48 s (1 face) to 2.7 min (13 faces) on 16 vCPUs (AMD EPYC), summing to 4.3 min.", "r²SCAN relaxation in a fixed cell, with its SCF unconverged, 4 runs (spin-polarised, cell with vacuum): from 5.0 min (16 atoms, 45 k-points) to 21 min (32 atoms, 28 k-points) on 16 vCPUs (AMD EPYC), summing to 41 min.", "r²SCAN relaxation in a fixed cell, unfinished (32 atoms, 28 k-points, spin-polarised, cell with vacuum): 5.0 h on 32 vCPUs (AMD EPYC).", "r²SCAN relaxation in a fixed cell, 2 runs (16 atoms, spin-polarised, cell with vacuum): 65 min (45 k-points, 5 steps) and 1.9 h (63 k-points, 4 steps) on 16 vCPUs (AMD EPYC).", "r²SCAN relaxation in a fixed cell (16 atoms, 63 k-points, spin-polarised, cell with vacuum, 5 steps): 23 min on 32 vCPUs (AMD EPYC).", "r²SCAN single point, 5 runs (spin-polarised): from 8.7 min to 45 min (both of those: 16 atoms, 130 k-points, cell with vacuum) on 32 vCPUs, summing to 94 min.", "r²SCAN single point, with its SCF unconverged, 4 runs (spin-polarised): from 5.4 min (8 atoms, 1,170 k-points) to 9.8 min (16 atoms, 104 k-points, cell with vacuum) on 16 vCPUs (AMD EPYC), summing to 31 min.", "Together these used 290 vCPU-hours."]}}